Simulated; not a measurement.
{"title": "Selective deposition: a molecule's loss from a full layer of SiMe₂(nBu)(NMe₂) [butyl(dimethylamino)dimethylsilane] on bare Ru(0001), by heat", "notation": "A star marks what is bound to the surface. Where an atom or a bond is called the face's, it may be the layer's.", "scope": "Only a few sorts of loss were searched, and “the by-product” is whatever leaves the layer. The molecule's going back as it came isn't among them. What a scission leaves on the metal wasn't followed further.", "series": [{"series": "Selective deposition: a molecule's loss from a layer of SiMe₂(nBu)(NMe₂) [butyl(dimethylamino)dimethylsilane] on each surface, by heat", "what_changes": "the surface"}, {"series": "Selective deposition: a molecule's loss from a layer of each inhibitor on bare Ru(0001), by heat", "what_changes": "the inhibitor"}], "method": {"slab": "The slab was cut from the bulk crystal, with 4 atomic layers. The lowest 2 are held at the bulk's places. Its pattern was then repeated in a wider cell. It carries a layer of SiC₈H₂₀N from SiMe₂(nBu)(NMe₂), held by C–Ru and N–Ru bonds (SiMe₂(nBu)(NMe₂) → SiC₈H₂₀N* + ½ H₂), with 3 in the cell, or 1.9 per nm². Learned potentials proposed that packing, and it's full by our own criterion. For each sort of loss up to three molecules were tried, from the half that the potential finds better held (or the nearest pairs, for a disulfide), and the easiest is given. A weaker one may go sooner, and the last ones later. For this record DFT relaxed all but the 50 held atoms of the slab's 190 (Ru₁₀₀Si₃C₂₄H₆₀N₃), in a periodic cell of 13.49 by 13.49 Å at 120° (1.57 nm²) that is 30 Å high.", "dft": "Plane-wave PAW DFT, with a cutoff of 510 eV (around which the plane waves fade out), a 2×2 mesh of k-points shifted from Γ by 0.5 and 0.5 of a step, Gaussian smearing of 0.2 eV and a dipole correction. Structures were converged on r²SCAN+rVV10's own forces, to 0.03 eV/Å unless a doubt says otherwise, by our optimiser, in which a learned potential only chooses the next point. Each energy is then a single point with a search for lower electronic states, magnetic ones included. The values in optB88-vdW, rev-vdW-DF2 and RPBE are such single points on r²SCAN+rVV10's structures, and not those methods' own minima or saddles. RPBE has no dispersion term, so can put a state that dispersion binds, as it does a large adsorbed molecule, far too high.", "search_for_reactions": "The sorts of reaction were chosen by rule, from the molecule's groups and the face's sites. Each was searched with the potential PET-MAD (PET-MAD-S 1.6, learned from r²SCAN without spin), with D3(BJ) added, from many conformers at a few sites of each kind, by climbing from half-made bonds and by driving them. DFT followed the likeliest paths of the likeliest sorts, going by their tops and by how firmly their products are held. A product is its own path's, and a lower one may lie at another site. A saddle has a negative curvature in DFT, and was followed down on both sides. No barrier was searched for between the layer and a path's own start. A lower path, or another reaction altogether, may exist.", "warnings": "The optimiser's points go through the program's interface for dynamics, which can warn of a trajectory's energy whenever the search jumps to an unrelated structure. A real change of electronic state at a given structure shows against its single point, and is then listed as a doubt.", "states": "All of these are r²SCAN+rVV10's, unless a key names another method. An atom's number is its place in the cell, and a bonded neighbour is any atom within about 1.3 times the sum of the covalent radii, which at a saddle can be a mere contact. Energies count from the surface before the step, with any arriving gas far away. An imaginary wavenumber is from DFT's curvature along a direction that the optimiser's model gave, so its size is a lower limit. The dipole is the whole cell's, and is positive where its positive end is on top. Lists of vibrations hold the other atoms still, and so can give a smaller imaginary one. Positions are those of the molecule and the atoms that hold it, with the vacuum along +z."}, "known_errors": ["This method's transition states missed our check against measurements: r²SCAN+rVV10 put 18 of 19, mostly of small molecules on silicon and metals, lower against the gas than experiments do, and was off by 0.38 eV on average (76% of their mean size, or 3.7 decades in a rate at 250 °C), and rev-vdW-DF2 by 0.30 eV (59%). A second check judged r²SCAN+rVV10's mean errors by pass marks that we fixed beforehand. Its measurements are mostly of small molecules, and its desorptions mostly of weakly bound ones, near 200 K. The 55 free-energy barriers to desorption from metals were 22% off, mostly too high, which passes, but is no better than guessing one value for all (rev-vdW-DF2 was 30% off, mostly too low, and misses). Without Au and Ag r²SCAN+rVV10's error is 32%, which would miss. The 31 on bare oxides and graphite were 18% off, which passes (rev-vdW-DF2 was 29% off, and misses). The 20 prefactors of desorption were 1.5 decades off, mostly too high, which only just passes, but is no better than guessing one value for all. The 16 free-energy barriers to a first reaction on metals were 26% off, mostly too low, which misses (rev-vdW-DF2 was 26% off, mostly too low, and misses). The 14 free-energy barriers to a layer's decomposition on metals were 51% off, mostly too high, which misses, and is no better than guessing one value for all (rev-vdW-DF2 was 50% off, and misses). The worst was four times too high, in a perfect layer that left its fragments no free site, and 3 more layers gave no value. The 10 chances that a precursor reacts at a collision were 4.2 decades off, too high in 8, which misses, and is no better than guessing one value for all (rev-vdW-DF2 was 4.0 decades off, too high in 8, and misses). About half of those references are our estimates from the dose that saturates a face, whereas the calculation is for its best site. The 12 chances that H₂ or CH₄ reacts at a collision with a metal were 1.6 decades off, too high in 12, which passes (rev-vdW-DF2 was 1.0 decades off, too high in 10, and passes). The 43 full layers' densities were 27% off, which misses. On metals the outcome was right for 42 of 43 molecules that react on heating, and 18 of 27 that leave whole, which misses. Another 5 of its slowest cases hadn't ended. No rate was checked for a precursor of Mo, Ru or Hf, on a native oxide, or for any precursor on a layer.", "Outside the rates, energies are electronic ones, extrapolated to no smearing, with no zero-point, thermal or entropy terms and no spin–orbit coupling. They hold for this slab and coverage, and the slab's size wasn't varied for this case.", "The layer is one small, perfect patch, and its neighbours' rearranging adds noise to every energy. A molecule beside a gap, a step or an earlier loss may go much sooner. One that has made further bonds to the face or to its neighbours, which this layer leaves out, may go much later.", "These are calculated steps on ideal slabs, and no forecast of whether or where a film grows, even where the methods agree. A rule that we built on such steps called 22 of 50 published cases of selective deposition rightly (44%), where always saying “no selectivity” gets 25."], "doubts": ["Only the scission of one of each molecule's Si–C bonds was searched. Its other bonds may part far sooner.", "Some of these results are doubtful; see the notes after them."], "reactions": [{"sort": "Si–C scission", "equation": "C₈H₂₀NSi* → CH₂* + C₇H₁₈NSi*", "reacting_bonds": {"where_the_path's_search_began": "with the Si brought to a Ru atom bonded to one C and nine Ru, for the second molecule that was tried", "bonds_to_break": ["Si131–C136"], "pairs_that_the_search_drew_together": ["Si131–Ru96"], "bonds_free_to_break_or_stay": ["N153–Ru76"]}, "outcome": "One saddle was found on the path.", "values": [{"quantity": "energy of the highest saddle, from the surface before it", "eV": {"r²SCAN+rVV10": 0.27, "optB88-vdW": 0.34, "rev-vdW-DF2": 0.26, "RPBE": 0.55}, "agreement": "The slab's 3 methods with dispersion agree on the sign, and span 0.08 eV, or 30% of r²SCAN+rVV10's value. RPBE, without dispersion, has the same sign as r²SCAN+rVV10."}, {"quantity": "reaction energy with all the products on the surface, from the surface before it", "eV": {"r²SCAN+rVV10": -0.33, "optB88-vdW": -0.1, "rev-vdW-DF2": -0.25, "RPBE": 0.3}, "agreement": "The slab's 3 methods with dispersion agree on the sign, and span 0.23 eV, or 70% of r²SCAN+rVV10's value. RPBE, without dispersion, has the opposite sign to r²SCAN+rVV10."}], "states": [{"state": "the path's start", "is": "a minimum", "energy_eV": 0.0, "lengths_Å": {"Si131–C136": 1.86, "Si131–Ru96": 3.17, "N153–Ru76": 2.34}}, {"state": "the saddle", "is": "a saddle", "energy_eV": 0.27, "lengths_Å": {"Si131–C136": 2.02, "Si131–Ru96": 2.65, "N153–Ru76": 2.26}, "imaginary_wavenumber_per_cm": 112, "bonded_neighbours_Å": {"Ru76": "N153 2.26, 9 Ru at 2.62 to 2.77", "Ru96": "C136 2.10, 9 Ru at 2.65 to 2.75, Si131 2.65", "Si131": "N153 1.83, C132 1.90, C142 1.92, C136 2.02, Ru96 2.65", "C136": "H137 1.09, H138 1.14, Si131 2.02, Ru96 2.10, Ru97 2.24, Ru92 2.40", "N153": "C152 1.48, C154 1.48, Si131 1.83, Ru76 2.26"}, "bader_charges_e": {"Ru76": 0.1, "Ru96": -0.01, "Si131": 2.71, "C136": -0.96, "N153": -1.4}, "work_function_eV": 3.1, "dipole_e_Å": 1.8}, {"state": "the path's end", "is": "a minimum", "energy_eV": -0.33, "lengths_Å": {"Si131–C136": 2.85, "Si131–Ru96": 2.39, "N153–Ru76": 2.22}, "bonded_neighbours_Å": {"Ru76": "N153 2.22, 9 Ru at 2.61 to 2.80", "Ru96": "C136 2.08, Si131 2.39, 9 Ru at 2.66 to 2.81", "Si131": "N153 1.86, C142 1.91, C132 1.92, Ru96 2.39, Ru80 2.70", "C136": "H137 1.09, H138 1.20, Ru92 2.03, Ru96 2.08, Ru97 2.19", "N153": "C154 1.47, C152 1.47, Si131 1.86, Ru76 2.22"}, "bader_charges_e": {"Ru76": 0.13, "Ru96": -0.12, "Si131": 2.21, "C136": -0.5, "N153": -1.37}, "work_function_eV": 3.1, "dipole_e_Å": 1.79, "other_bonds_since_the_reactants": "Ru80–Si131 and Ru92–C136 formed"}], "vibrations_at_its_top": {"method": "r²SCAN+rVV10, harmonic, with imaginary wavenumbers written as negative", "moving_atoms": "C3H7RuSi", "zero_point_energy_less_the_reactants_eV": -0.04, "wavenumbers_per_cm": [3105, 3057, 3022, 2995, 2971, 2797, 2569, 1444, 1433, 1375, 1341, 1263, 1171, 1124, 837, 808, 786, 770, 742, 724, 665, 647, 605, 524, 458, 413, 341, 317, 311, 238, 210, 200, 175, 164, 153, -88]}, "positions_Å": {"the saddle": "Ru76 12.10 0.83 12.40; Ru92 12.14 -3.85 12.32; Ru96 13.46 -1.55 12.41; Ru97 10.77 -1.59 12.29; Si131 13.15 -0.59 14.86; C132 14.87 0.16 15.18; C136 12.17 -2.11 13.97; H137 12.24 -2.99 14.61; H138 11.15 -1.67 14.23; C142 12.87 -1.24 16.64; C152 10.70 0.71 15.26; N153 12.04 0.85 14.66; C154 12.60 2.10 15.22", "the path's end": "Ru76 12.10 0.86 12.39; Ru80 14.88 0.80 12.36; Ru92 12.14 -3.85 12.32; Ru96 13.44 -1.54 12.57; Ru97 10.75 -1.58 12.31; Si131 13.59 -0.18 14.52; C132 15.18 0.83 14.89; C136 12.06 -2.48 13.82; H137 12.26 -2.78 14.85; H138 11.03 -1.91 14.06; C142 13.41 -0.97 16.25; C152 10.99 0.69 15.32; N153 12.22 1.07 14.60; C154 12.58 2.41 15.07"}}], "rates": {"about": "Rates are by transition-state theory, from each named method's energies on r²SCAN+rVV10's structures, with a value for each temperature. The spread is the range of the methods' logarithms. rev-vdW-DF2 and optB88-vdW are close kin, so their agreement shows little. Gases are ideal, with their translation, rigid rotation, symmetry number and spin. Calculated vibrations are r²SCAN+rVV10's harmonic ones, of the whole molecule and of the surface's light atoms that it engages. A small imaginary one counts as real, and any under 50 cm⁻¹ is raised to that. Estimated vibrations come from a rule of ours, which turns a gas's rigid motions into soft vibrations and is fitted to calculated ones, so their prefactors are only typical ones. On 919 calculated states, most of them outside that fit, it misses the free energy's thermal part by 12% on average (about 13-fold in a rate at 280 °C), and by far more with bulky ligands, so it's shifted to match a like calculated state where there is one. “At once” marks a constant over kT/h, about 10¹³ s⁻¹, where this theory fails and no spread is given. A reaction's rate is how fast an unreacted site is converted for good, if that were its only reaction. A product can fall back until its by-product leaves, or until a further step uses it up, which is assumed to take a second. Only the time that a site spends unreacted is counted, so a rate can exceed that step's. Tunnelling, other conformers and a weakly bound molecule's free gliding are left out, so the spread isn't the whole error. These are single steps on an ideal face, and not rates of growth.", "celsius": [150, 250, 350, 450], "reactions": [{"equation": "C₈H₂₀NSi* → CH₂* + C₇H₁₈NSi*", "note": "By r²SCAN+rVV10 at 150 °C its product mostly falls back, so its rate rests on the assumed further step, and would be higher if that is quicker, as when its parts move apart on the metal or one of them desorbs.", "vibrations": "calculated and estimated", "over_its_transition_state": {"log10_prefactor_per_second_at_250_C": 12.7, "arrhenius_activation_energy_eV_at_250_C": {"r²SCAN+rVV10": 0.25, "rev-vdW-DF2": 0.25, "optB88-vdW": 0.32}, "log10_rate_constant_per_second": {"r²SCAN+rVV10": [9.7, 10.2, 10.6, 10.9], "rev-vdW-DF2": [9.8, 10.3, 10.7, 11.0], "optB88-vdW": [8.8, 9.6, 10.1, 10.4], "spread": [1.0, 0.7, 0.6, 0.6]}}, "log10_reverse_rate_constant_per_second": {"r²SCAN+rVV10": [4.5, 6.2, 7.4, 8.2], "rev-vdW-DF2": [5.6, 7.1, 8.1, 8.9], "optB88-vdW": [6.4, 7.7, 8.6, 9.3], "spread": [1.9, 1.5, 1.2, 1.1]}, "log10_rate_of_first_reaching_its_product_per_site_per_second": {"r²SCAN+rVV10": [9.7, 10.2, 10.6, 10.9], "rev-vdW-DF2": [9.8, 10.3, 10.7, 11.0], "optB88-vdW": [8.8, 9.6, 10.1, 10.4], "spread": [1.0, 0.7, 0.6, 0.6]}, "log10_rate_per_site_per_second": {"r²SCAN+rVV10": [5.2, 4.0, 3.3, 2.7], "rev-vdW-DF2": [4.2, 3.3, 2.6, 2.1], "optB88-vdW": [2.5, 1.9, 1.4, 1.1], "spread": [2.7, 2.1, 1.9, 1.6]}}]}, "notes_on_the_results": {"doubts": ["In C₈H₂₀NSi* → CH₂* + C₇H₁₈NSi* nothing was followed to the gas. Its products lie where the path ended, which may be far above their lowest places. So the molecule may decompose nearly as fast as it crosses that top."]}, "run_times": ["r²SCAN+rVV10 relaxation, with the learned potential PET-MAD choosing the steps (190 atoms): 448 s on 16 vCPUs (Intel Xeon).", "r²SCAN+rVV10 single point, with a search for lower electronic states, 4 runs (190 atoms): 2,202 to 6,056 s each on 16 vCPUs (AMD EPYC, Intel Xeon).", "search for the step's paths with the learned potential PET-MAD and D3(BJ) (190 atoms): 4,602 s on 32 vCPUs (Intel Xeon).", "r²SCAN+rVV10 search for saddles and their ends in the DFT code, with the learned potential PET-MAD choosing the steps (190 atoms): 7,677 s on 16 vCPUs (Intel Xeon).", "rev-vdW-DF2 single point, with a search for lower electronic states (190 atoms): 1,457 s on 16 vCPUs (Intel Xeon).", "optB88-vdW single point, with a search for lower electronic states (190 atoms): 2,924 s on 16 vCPUs (Intel Xeon).", "RPBE single point, with a search for lower electronic states (190 atoms): 1,089 s on 16 vCPUs (Intel Xeon).", "rev-vdW-DF2 single points on 2 structures in the DFT code, with a search for lower electronic states (190 atoms): 1,544 s on 16 vCPUs (AMD EPYC).", "optB88-vdW single points on 2 structures in the DFT code, with a search for lower electronic states (190 atoms): 1,669 s on 16 vCPUs (AMD EPYC).", "RPBE single points on 2 structures in the DFT code, with a search for lower electronic states (190 atoms): 1,397 s on 16 vCPUs (AMD EPYC).", "r²SCAN+rVV10 force constants by finite differences in the DFT code, 2 runs (190 atoms): 12,716 to 15,943 s each on 16 vCPUs (Intel Xeon)."]}